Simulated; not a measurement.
{"formula": "Fe2Zn5", "space_group": "P4/mbm", "property": "altermagnetism and spin splitting", "method": {"name": "r²SCAN", "program": "The DFT code and BoltzTraP2 26.3.1", "known_error": "Its classing of a given order agreed with a second analysis for all 137 antiferromagnets in our tests, and r²SCAN overstated the largest splitting by 40% in the one metal that we set against photoemission (Yang et al., arXiv:2405.12575)."}, "notes": ["The remaining notes are on the crystal's structure and ground state.", "r²SCAN puts the magnetic metals Cr, Fe and Co too low in energy beside many of their compounds, so one that has been made can seem unstable, most of all where that element is among its competing phases.", "r²SCAN can give a metal moments that are too large, or that the real one lacks, and can choose the wrong order."], "structure": {"cell": {"a": 8.698, "c": 2.565}, "sites": [["Fe", "4g", 0.1848, 0.6848, 0], ["Zn", "2c", 0, 0.5, 0.5], ["Zn", "8j", 0.058, 0.2085, 0.5]], "relaxed_in": "r²SCAN", "starting_structure": "a calculated one from the Alexandria database"}, "values": {"is_altermagnet": true, "largest_spin_moment_within_a_sphere_μB": 2.57, "wave_type": "d", "mean_splitting_in_the_top_1_eV_of_filled_states_eV": 0.058, "mean_splitting_in_the_bottom_1_eV_of_empty_states_eV": 0.071, "largest_splitting_in_those_filled_states_eV": 0.412, "largest_spin_polarisation_of_a_current_percent": null, "is_clearly_below_other_sorts_of_order": false, "best_other_order_less_best_altermagnet_meV_per_magnetic_atom": 3.6}, "ground_state": {"method": "r²SCAN", "program": "dft", "energy_above_hull_meV_per_atom": 50, "magnetic_order": "antiferromagnetic"}, "notes_on_the_results": {"notes": ["In the calculated order, spins are parallel out to 2.57 Å, and opposed in all of the Fe–Fe pairs at 4.49 Å and in none at 4.55 Å. The real crystal's pattern can be another.", "It is an altermagnet, of d-wave type. No translation or inversion takes one spin's atoms to the other's, but a fourfold rotation does. So the two spins' bands are split, with a sign that changes across two surfaces through Γ. Of the orders that were searched, the best that isn't an altermagnet lies within 4 meV per Fe of it, which is too close to rank. An order that alternates from cell to cell is no altermagnet. For each of the 5 distinct ways to double the cell, the one that is most like this order was also run, with no atom moved from this order's own relaxed structure. The lowest of those, which alternates across the (100) planes, lies within 4 meV per Fe of it, which is too close to rank. The energy that is given for the best other order counts the lowest of the doubled cells too.", "The splittings leave out spin–orbit coupling, and are between each band and the same band of the other spin at its k-point. A mean splitting is over a mesh of 1,009 k-points that is skewed to keep off the planes where symmetry allows no splitting. The largest splitting found in the top 1 eV of the filled states is 0.41 eV, between −0.64 and −0.23 eV from the Fermi level, at a point near k = (0.33, 0.3, 0.4). Bands are paired in order of energy, which understates a splitting where they cross. By BoltzTraP2, at 300 K and with one relaxation time for both spins, a current is polarised by 5% at most, which is less than the k-mesh resolves. Here k is in the reciprocal axes of the conventional cell."]}, "run_times": {"this_property": ["r²SCAN single point with band energies (14 atoms, 416 k-points, bands at 504 k-points, spin-polarised): 57 s on 16 vCPUs (AMD EPYC).", "BoltzTraP2, band interpolation and Boltzmann transport for one spin (14 atoms, 9 bands, 200 irreducible k-points): 3 s on 16 vCPUs (AMD EPYC).", "r²SCAN single point, 6 runs (spin-polarised): from 18 s (14 atoms, 320 k-points) to 59 s (28 atoms, 160 k-points) on 16 vCPUs (AMD EPYC), summing to 3.9 min.", "Together these used 78 vCPU-minutes."]}}